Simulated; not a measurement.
{"formula": "Na4Ba2SrAs4", "space_group": "Immm", "property": "spin–orbit splittings at the band edges", "method": {"name": "r²SCAN with spin–orbit coupling", "program": "dft", "known_error": "In our tests on 11 semiconductors with no atom heavier than tellurium, r²SCAN's split-off energies were typically 5% under the measured ones (in Carrier and Wei, arXiv:cond-mat/0403409), while its gaps are usually too narrow, and its spin splittings have had only one test against measurement (Sakano et al., arXiv:1205.3005)."}, "notes": ["The bands, and so the gap, were made self-consistent with spin–orbit coupling, with no atom moved.", "The crystal has an inversion, which with time reversal keeps every level twofold, so no band's spins are split.", "Coordinates of k are in the reciprocal axes of the conventional cell."], "caution": "The crystal's structure or ground state is in some doubt; see the notes after the results.", "structure": {"cell": {"a": 4.932, "b": 7.426, "c": 15.993}, "sites": [["Na", "8l", 0, 0.2009, 0.1747], ["Ba", "4i", 0, 0, 0.3731], ["Sr", "2b", 0, 0.5, 0.5], ["As", "4g", 0, 0.3303, 0], ["As", "4j", 0.5, 0, 0.2031]], "relaxed_in": "r²SCAN+rVV10", "starting_structure": "a calculated one from the Open Quantum Materials Database"}, "values": {"r²SCAN_gap_without_the_coupling_eV": 0.41, "r²SCAN_gap_with_the_coupling_eV": 0.41, "valence_top_at": "zone-boundary point k = (0, 0, 1)", "conduction_bottom_at": "near k = (0, 0.47, 0.03)", "valence_spin_splitting_meV": 0, "valence_spin_splitting_coefficient_α_eV_Å": 0, "conduction_spin_splitting_meV": 0, "conduction_spin_splitting_coefficient_α_eV_Å": 0}, "ground_state": {"method": "r²SCAN+rVV10", "program": "dft", "energy_above_hull_meV_per_atom": 17, "magnetic_order": "none"}, "notes_on_the_results": {"notes": ["Without the coupling, neither edge is a threefold level that lies clear of the other bands, so no split-off energy is given.", "The remaining notes are on the crystal's structure and ground state.", "In r²SCAN+rVV10, a gap as narrow as this crystal's is often half the real one, or less."]}, "run_times": {"this_property": ["r²SCAN single point, 2 runs (11 atoms): 12 s (45 k-points) and 17 s (135 k-points) on 4 vCPUs (Intel Xeon).", "r²SCAN single point with band energies (11 atoms, 96 k-points, bands at 79 k-points): 18 s on 16 vCPUs (Intel Xeon).", "r²SCAN single point with band energies (11 atoms, 96 k-points, bands at 12 k-points): 22 s on 4 vCPUs (Intel Xeon).", "r²SCAN+SOC single point with band energies (11 atoms, 48 k-points, with a search for the band edges over many further k-points): 24 s on 16 vCPUs (Intel Xeon).", "Together these used 15 vCPU-minutes."]}}